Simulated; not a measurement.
{"formula": "Sc4PtZn3", "space_group": "P4/mmm", "property": "plasma frequency and Fermi velocity", "method": {"name": "r²SCAN", "program": "The DFT code and BoltzTraP2 26.3.1", "known_error": "In our tests on 28 metals, its plasma frequencies missed the measured ones by 13% in the median and were mostly too high, most of all in the magnets Fe and FeSn, at 1.7 and 2.6 times the measured."}, "notes": ["BoltzTraP2 interpolated the bands from 360 irreducible k-points. The sums over the Fermi surface are at 300 K, without spin–orbit coupling. The plasma frequency is Drude's, unscreened. All electrons are taken to have one mean free path λ, which isn't calculated. Correlations that make electrons heavier are left out."], "caution": "The crystal's structure or ground state is in some doubt; see the notes after the results.", "structure": {"cell": {"a": 3.33, "c": 13.161}, "sites": [["Sc", "2g", 0, 0, 0.1202], ["Sc", "2g", 0, 0, 0.3732], ["Pt", "1c", 0.5, 0.5, 0], ["Zn", "1d", 0.5, 0.5, 0.5], ["Zn", "2h", 0.5, 0.5, 0.249]], "relaxed_in": "r²SCAN", "starting_structure": "a guess, made by putting other elements into a known structure and scaling its cell"}, "values": {"plasma_frequency_eV": 4.43, "rms_fermi_velocity_1e5_m_per_s": 4.54, "resistivity_times_mean_free_path_1e-16_ohm_m2": 12.2, "lowest_plasma_frequency_eV": 3.85, "highest_plasma_frequency_eV": 4.69, "resistivity_times_mean_free_path_along_best_axis_1e-16_ohm_m2": 11.2, "resistivity_times_mean_free_path_along_worst_axis_1e-16_ohm_m2": 15.1}, "ground_state": {"method": "r²SCAN", "program": "dft", "energy_above_hull_meV_per_atom": 12, "magnetic_order": "none"}, "notes_on_the_results": {"notes": ["The plasma frequency is 4.69 eV in the ab plane and 3.85 along c, with a root mean square of 4.43. On their own k-mesh, these sums have 0.66 states per eV and atom at the Fermi level.", "The resistivity times λ is 11.2 × 10⁻¹⁶ Ω m² in the ab plane and 15.1 along c, with a harmonic mean of 12.2.", "The remaining notes are on the crystal's structure and ground state.", "Another structure of this formula, one from Alexandria in space group Pmmm, lies 10 meV per atom below the crystal."]}, "run_times": {"this_property": ["r²SCAN single point with band energies, 2 runs (8 atoms, 288 k-points): 26 s (bands at 63 k-points) and 38 s (bands at 156 k-points) on 4 vCPUs (Intel Xeon).", "r²SCAN single point with band energies, 3 runs (8 atoms, 288 k-points): from 6 s (bands at 360 k-points) to 7 s (bands at 320 k-points) on 16 vCPUs (AMD EPYC), summing to 20 s.", "BoltzTraP2, band interpolation and Boltzmann transport, 3 runs (8 atoms, 7 bands): from 6 s (156 irreducible k-points) to 9 s (63 irreducible k-points) on 4 vCPUs (Intel Xeon), summing to 22 s.", "Together these used 11 vCPU-minutes."]}}